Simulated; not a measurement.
{"formula": "Na2PbHgCl6", "space_group": "R3", "property": "relaxed structure and formation energy", "method": {"name": "r²SCAN+rVV10", "program": "dft"}, "notes": ["A learned potential took the relaxation's first steps, and DFT finished it. No distortion of lower symmetry was looked for, except any that an order of spins or orbitals brings, so the crystal may be unstable against one.", "The values with spin–orbit coupling rest on a further run, with no atom moved. All the others leave it out. In our tests on four compounds of Pb, formation energies lay 0.12 eV per atom below measured enthalpies on average without the coupling, and 0.03 below with it.", "The hull is built from a list of measured and predicted phases of these elements, in the same method. Most of those were relaxed by a learned potential and then loosely by DFT, which in a few left the potential's cell as it was.", "Without spin–orbit coupling, which lowers free atoms of Tl, Pb, Bi and Po, the cohesive energy is too high.", "A label such as Na1 counts that element's sites, in the structure's order.", "The formation energy is relative to bcc Na, fcc Pb, solid Hg and Cl₂ molecules.", "Our list of phases has no other structure of this formula, so none was compared.", "Without spin–orbit coupling, the gap in r²SCAN+rVV10 of a halide of Tl or Pb is typically about 10% too narrow.", "With spin–orbit coupling a gap in r²SCAN+rVV10 is usually too narrow, so it needn't be nearer the real one than the gap without."], "values": {"formation_energy_eV_per_atom": -1.507, "energy_above_hull_meV_per_atom": 44, "cohesive_energy_eV_per_atom": 2.91, "band_gap_eV": 2.75, "gap_is_direct": false, "least_direct_gap_eV": 3.1, "density_g_per_cm3": 4.21, "volume_Å3_per_atom": 26.28, "magnetic_order": "none", "formation_energy_with_spin_orbit_eV_per_atom": -1.472, "band_gap_with_spin_orbit_eV": 2.64, "least_direct_gap_with_spin_orbit_eV": 2.98, "dimensions_of_bonding": 3, "is_polar": true, "nearest_neighbours_Å": {"Hg–Cl": 2.63, "Na–Cl": 2.71, "Pb–Cl": 2.82}, "neighbours": {"Na1": "6 Cl (3 at 2.71 and 3 at 2.83 Å) [NaCl₆ octahedron, angles 82 to 100°]", "Na2": "6 Cl (3 at 2.75 and 3 at 2.82 Å) [NaCl₆ octahedron, angles 79 to 100°]", "Pb": "6 Cl (3 at 2.82 and 3 at 2.96 Å) [PbCl₆ octahedron, angles 80 to 102°]", "Hg": "6 Cl (3 at 2.63 and 3 at 2.76 Å) [HgCl₆ octahedron, angles 81 to 101°]", "Cl1": "2 Na at 2.71 and 2.82 Å, 1 Hg at 2.76 Å and 1 Pb at 2.82 Å", "Cl2": "1 Hg at 2.63 Å, 2 Na at 2.75 and 2.83 Å and 1 Pb at 2.96 Å"}, "shortest_distances_of_other_pairs_Å": {"Na–Pb": 3.75, "Na–Hg": 3.76}, "lowest_mixture_of_other_formulas": [{"formula": "NaCl", "space_group": "Fm-3m", "share_of_atoms": 0.4, "formation_energy_eV_per_atom": -2.147, "structure_is_from": "the Materials Project"}, {"formula": "HgCl2", "space_group": "Pnma", "share_of_atoms": 0.3, "formation_energy_eV_per_atom": -0.845, "structure_is_from": "the Materials Project"}, {"formula": "PbCl2", "space_group": "Pnma", "share_of_atoms": 0.3, "formation_energy_eV_per_atom": -1.464, "structure_is_from": "the Materials Project"}], "energy_above_that_mixture_meV_per_atom": 44}, "structure": {"cell": {"a": 6.968, "c": 18.745}, "sites": [["Na", "3a", 0, 0, 0], ["Na", "3a", 0, 0, 0.4965], ["Pb", "3a", 0, 0, 0.1998], ["Hg", "3a", 0, 0, 0.6969], ["Cl", "9b", 0.0144, 0.7112, 0.5991], ["Cl", "9b", 0.0215, 0.345, 0.7614]], "relaxed_in": "r²SCAN+rVV10", "before_relaxation": {"source": "a calculated one from the Alexandria database", "space_group": "R3", "cell": {"a": 7.112, "c": 19.167}, "sites": [["Na", "3a", 0, 0, 0], ["Na", "3a", 0, 0, 0.4983], ["Pb", "3a", 0, 0, 0.2009], ["Hg", "3a", 0, 0, 0.6993], ["Cl", "9b", 0.0034, 0.7061, 0.6024], ["Cl", "9b", 0.027, 0.3448, 0.7644]]}}, "notes_on_the_results": {"notes": ["Through its 6 Cl, Na1 shares a face with 1 Pb, edges with 3 Hg, and corners with 6 Na (Na–Cl–Na 130 to 136°) and 3 Pb. Through its 6 Cl, Na2 shares a face with 1 Hg, edges with 3 Pb, and corners with 6 Na (Na–Cl–Na 130 to 136°) and 3 Hg. Through its 6 Cl, Pb shares a face with 1 Na, edges with 3 Na, and corners with 3 Na and 6 Hg. Through its 6 Cl, Hg shares a face with 1 Na, edges with 3 Na, and corners with 3 Na and 6 Pb.", "No moments survive from a start with parallel spins.", "The band gap is indirect, from the zone-boundary point k = (0, 0.5, 1) to the zone-boundary point k = (0.5, 0, 0.5). The least direct gap lies at a point near k = (0.5, −0.16, 0.87). Here k is in the reciprocal axes of the conventional cell."], "on_the_method": {"known_error": "On compounds with a large volume per atom in our tests, it missed measured formation enthalpies by 0.06 eV per atom and volumes by 1.7% on average. Its competing phases and elements may have used any of our builds. Put on one zero, their energies agreed within 0.13 meV per atom in nine of ten, but about one magnetic run in fifty ended in another state."}}, "run_times": {"relaxation_and_ground_state": ["The learned potential PET-MAD, first guess at the structure, which DFT may not use (10 atoms): 13 s on 4 vCPUs (AMD EPYC).", "r²SCAN+rVV10 single point, 3 runs (10 atoms): from 10 s (3×3×3 k-mesh) to 21 s (50 k-points, spin-polarised) on 4 vCPUs (Intel Xeon), summing to 51 s.", "r²SCAN+rVV10 relaxation (10 atoms, 50 k-points, 6 steps): 11 s on 16 vCPUs (Intel Xeon).", "r²SCAN+rVV10 single point with band energies, 3 runs (10 atoms, 50 k-points): from 16 s (bands at 15 k-points) to 26 s (bands at 42 k-points) on 4 vCPUs (Intel Xeon), summing to 64 s.", "r²SCAN+rVV10+SOC single point with band energies, 2 runs (10 atoms, 3×3×3 k-mesh): 8 s (bands at 10 k-points) and 11 s (with a search for the band edges over many further k-points) on 16 vCPUs (Intel Xeon).", "Together these used 17 vCPU-minutes."]}}